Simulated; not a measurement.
{"formula": "Zn3BeTe4", "space_group": "P-43m", "property": "point defect", "of": {"defect": "interstitial H"}, "method": {"name": "r²SCAN+rVV10 supercell at one k-point, searched from several starting structures in PBEsol, corrected for its size, and set against HSE06's band edges", "program": "VASP 6.6.1, with our DFT code for the band edges and the permittivity, and pydefect 0.10.1 for the correction", "known_error": "Hydrogen's levels were 0.07 eV from measured ones on average in eight semiconductors; formation energies were 0.5 eV off for Schottky and Frenkel pairs, nearly all in halides, and a like calculation of neutral oxygen vacancies was 0.8 eV off."}, "notes": ["Charges from +1 to −1 were calculated, in a supercell of 48 atoms whose images lie 10.3 Å apart. There, at one mean-value k-point, away from Γ, VASP relaxed ten defect structures with PBEsol, and then, with r²SCAN+rVV10, the best at each charge that the defect held. A relaxation stops, often at its first step in the second functional, once it is predicted to gain under 4 meV more in the first or 8 meV in the second, and that gain is counted. One that runs out of steps may have up to 50 meV left. The size correction (after Kumagai and Oba) uses a static permittivity of 9.8.", "H₂ is taken as no richer than at 1000 K and 1 bar, and all else is at 0 K.", "Only its likeliest places were calculated, so a lower one may have been missed. Only the nearest neighbours are listed, so longer bonds may be left out. HSE06 often makes so wide a gap too narrow, by a few tenths of an eV or, in the widest, by over 2 eV, so levels may lie further from one edge or both than is given, and one just inside the true gap may be missed. The edges' error also passes into the formation energies of charged states, and of those with a shallow or localised carrier.", "The remaining notes are on the crystal's structure and ground state.", "The gap in r²SCAN+rVV10 is typically 20 to 30% too narrow, by our tests.", "With spin–orbit coupling a gap in r²SCAN+rVV10 is usually too narrow, so it needn't be nearer the real one than the gap without."], "structure": {"cell": {"a": 5.972}, "sites": [["Zn", "3c", 0, 0.5, 0.5], ["Be", "1a", 0, 0, 0], ["Te", "4e", 0.2393, 0.2393, 0.2393]], "relaxed_in": "r²SCAN+rVV10", "starting_structure": "a calculated one, made by putting other elements into a structure from the Materials Project or the Crystallography Open Database and relaxing it with the learned potential PET-OMat"}, "values": {"host_band_gap_eV": 2.78, "stable_charges": [1, -1], "transition_levels": [{"charges": "+1/-1", "above_valence_band_eV": 0.83, "below_conduction_band_eV": 1.95}], "formation_energy_with_fermi_level_at_valence_band_top_eV": {"+1": 1.34, "-1": 3.0}, "formation_energy_with_fermi_level_in_mid_gap_eV": 1.62, "growth_for_these_energies": {"favours_the_defect": "most", "chemical_potentials_from_elements_at_0_K_eV": {"H": -0.71}, "in_equilibrium_with": ["H₂ gas at 1000 K and 1 bar"]}}, "ground_state": {"method": "r²SCAN+rVV10", "program": "our DFT code", "energy_above_hull_meV_per_atom": 12, "magnetic_order": "none"}, "notes_on_the_results": {"notes": ["Aligned by the mean electrostatic potential, HSE06's valence-band top lies 0.26 eV below r²SCAN+rVV10's, and its conduction-band bottom 0.24 eV above r²SCAN+rVV10's, whose gap is 2.28 eV with the supercell's settings. These values leave out spin–orbit coupling, which narrows the ground state's gap by 0.28 eV. Unless it is said below, a deep level stays put while those edges move, so its depth changes by that edge's shift.", "The level (+1/−1) takes more than one electron at once (negative U), and there the charge 0 lies 0.40 eV higher with its hole self-trapped (and its self-interaction taken out).", "At a charge of +1, it has 1 Te at 1.71 Å and 1 Zn at 1.94 Å. At a charge of −1, it has 1 Be at 1.36 Å, and one Be atom has moved 1.2 Å towards it.", "The following capture's numbers are only for information, and aren't settled, since one of its two states is never stable. At a charge of 0 the defect can capture an electron from the conduction-band bottom, which frees 2.34 eV. The atoms then move, by 4.0 amu^½ Å in mass-weighted distance, and give 0.96 eV to phonons, so the emission peaks at 1.38 eV. Of that relaxation, 0.08 eV is the correction for the cell's size, mostly for the ions' polarisation beyond it. The motion and its forces are only those within the cell. By the forces that set off that motion, the phonons' mean energy is 33 meV, and so the Huang–Rhys factor is 29. That makes the band 0.42 eV wide at half its height in the cold, and 0.56 eV at 300 K. The two states' parabolas cross 0.50 eV up, which is the classical barrier to capture without light. Any error in HSE06's gap passes into these energies. This capture is at the level (0/−1), 0.44 eV above the valence-band top and 2.34 eV below the conduction-band bottom. That isn't among the levels above, since the state at a charge of 0 misses being stable by 0.40 eV where it comes nearest. In that state the hole traps itself. 28% of its orbital is on one H, with 32% in all on three Te and 8% on one Be nearby. The H's bond to Be, of 1.36 Å, lengthens by 0.11 Å.", "With the Fermi level at the valence-band top, the formation energy is 2.57 eV at a charge of 0. By these runs that charge is never stable."]}, "run_times": {"this_property": ["Our DFT code, r²SCAN single point, 2 runs (8 atoms): 6 s (54 k-points) and 8 s (256 k-points) on 4 vCPUs (AMD EPYC).", "Our DFT code, r²SCAN single point with band energies, 2 runs (8 atoms, 54 k-points): 5 s (bands at 4 k-points) and 8 s (bands at 19 k-points) on 4 vCPUs (AMD EPYC).", "Our DFT code, HSE06 single point (8 atoms, 54 k-points): 18 s on 16 vCPUs (AMD EPYC).", "Our DFT code, r²SCAN single point with band energies (8 atoms, 5×5×5 k-mesh, bands at 4 k-points): 9 s on 4 vCPUs (AMD EPYC).", "Our DFT code, r²SCAN DFPT Γ-point phonons, permittivity and Born charges with their ground state (8 atoms, 5×5×5 k-mesh, further k-points of its own for the field's response): 93 s on 4 vCPUs (Intel Xeon Platinum 8124M).", "pydefect, finite-size charge corrections, 17 runs: 2 to 3 s each on 4 vCPUs (Intel Xeon), summing to 36 s.", "Its runs, timed or not, include those on the perfect crystal, and any on an element, but not those behind its hull of competing phases."]}}